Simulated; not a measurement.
{"what": "the Si 2p and O 1s XPS lines at a defect", "defect": "a dangling bond on Si, backed by three Si (a model of the Pb1 centre)", "place": "1.1 Å into the Si from interface 1, stretched Si(001) under SiO₂", "stack": "SiO₂ on stretched Si(001)", "series": ["XPS lines: the dangling bond left at site 109 in a stack of SiO₂ on Si(001) (model 3), and in stacks of the same bonding, by the stack's biaxial strain", "XPS lines: the dangling bonds of one stack, in a stack of SiO₂ on stretched Si(001)"], "model": "The clean cell has 208 atoms and is 11.1 × 11.1 Å in the plane. It repeats 18 Å of Si and 12 Å of amorphous SiO₂, with no vacuum. In the plane the Si is stretched by 1.5% from r²SCAN's lattice constant (a = 5.444 Å), and the oxide with it. The film is one small, fully bonded network of about 2.1 g/cm³, which stands in for the glass. The channel's atoms with one, two and three bonds to O number 2, 5 and 2 at interface 1, and 2, 5 and 0 at interface 2. The cell has the bonds of a model of SiO₂ on Si(001). That is one of 48 networks that were annealed by switching bonds under a model of springs, with six H atoms on chosen sorts of site. The learned potential PET-MAD relaxed the lowest, and r²SCAN chose among eight for a low energy, a clean gap, a small field in the channel and a usual density. The cell was aged until 47 anneals and pushes with PET-MAD proposed nothing that r²SCAN put 0.01 eV lower. r²SCAN then relaxed its atoms and its period. A real interface has many local structures, and this is only one. The disorder of so small a cell leaves a built-in field of about 0.5 V/nm in the film, in HSE06, which shifts its levels with depth.", "method": "XPS binding energies by ΔSCF in VASP 6.6.1, with plane waves to 420 eV and PAW potentials, in the screened hybrid HSE06, the meta-GGA r²SCAN and the GGA PBEsol, each self-consistent. A binding energy is the total energy with one core electron taken from one atom, less the ground state's, with the atoms held. The valence electrons relax about the hole. The hole is spherical and has no spin, and the other core electrons are frozen, so there are no multiplets, spin–orbit splittings, satellites or widths. The structures were relaxed beforehand in our DFT code's HSE06. The runs have the one k-point (¼, ¼, ¼). The electron leaves the cell, and the hole's periodic images are removed by this study's own solution of Komsa and Pasquarello's model, with the layers' calculated optical permittivities. That leaves a lone hole at its nearest interface, with the thick layer on each side going on for ever, and with any layer of under 8.5 Å between them as it is. No layer has free carriers. The defect has the lowest form that a search found near its site, from starts that were built by rule or proposed by learned potentials. It's named as it was built, and its bonds show what it became. Only a few of the added and near atoms have a hole. Most near ones were picked for a bond to an added atom or for the largest change of their potential in our DFT code, so they aren't typical. Each charge has the spin that a search for lower electronic states found in our DFT code, and keeps it with the hole. Of the charges that stayed at the defect, those given are up to three that HSE06 has lowest as the Fermi level crosses the gap of Si, with the one at its top, and the neutral one of a bare O vacancy. None under −4 was tried, and those over +4 only for some impurities and added protons. The defect's own images are removed by that model too, with static permittivities, and its cell is lined up with the clean stack at the far atoms. The PAW files are H, O and Si_GW. VASP's warning from BRMIX comes once, as a charged cell's run starts from neutral atoms' densities, and is harmless there. Where mixing didn't settle, a run went on by direct minimisation, and any error from FEXCP is that first try's.", "known_errors": "Against measurements, this study's HSE06 values (r²SCAN's at metals) were off on average by 0.32 eV (28.4%) in 55 shifts of atoms at interfaces or defects (with the right sign in 50 of the 51 of 0.3 eV or more), 0.33 eV (12.1%) in 16 shifts between layers (with the right sign in 16 of the 16 of 0.3 eV or more) and 0.42 eV (42% of a typical shift of 1 eV) in 38 lines counted from another element's or from a metal's Fermi level. Our marks are 25% with nine right signs in ten for each of the first two groups, and 0.5 eV for the third. By those, the first misses. Without GeO₂'s values, whose miss led us to change Ge's PAW file, the first group was 0.29 eV (26.6%) off, and the first misses. 49 more measured values have no calculated one. A measured peak's assignment to a bonding is itself often inferred, and some were measured on another shell, as Ga's and Ge's 3d. Of the shifts in the first two groups, Si's 36 were 0.20 eV (10.8%) off; O's 12 were 0.50 eV (32.1%) off. As a test of the frozen core, HSE06's shifts between gas molecules were set against all-electron ΔSCF in PySCF: Si 2p was, on average over 5 shifts, 0.26 eV (12%) too large; O 1s was, on average over 15 shifts, 0.02 eV (1%) off. In r²SCAN, a cell of twice the area moved six shifts in three clean stacks by up to 0.04 eV (4% of a shift of 1 eV), and a 4 × 4 mesh of k-points by up to 0.01. A shift between two layers includes this model's interface dipole. Its error can only be judged from the band offsets, which have the functional's own error too. Over this study's defects the size checks average 0.02, 0.03 and 0.07 eV at charges 0, ±1 and ±2 (about 9, 3 and 6% of the initial-state changes), though far-reaching forms have none. At ±3 and ±4, where few have one, the correction for the defect's images averages 0.4 eV (25%). No higher charge has one, so those are the least sure. ", "notes": ["An unpaired electron splits the lines of the atoms that it lies on, and the values are of the mean.", "No value is given where it wasn't run, as r²SCAN's hole had drawn electrons into an empty level. That is so in HSE06 for Si102 in charge +1 and Si102 in charge 0.", "No value is given where the hole pulls an empty level under the filled ones, and draws electrons into it, which sudden photoemission need not do. That is so in r²SCAN and PBEsol for Si102 in charge +1 and Si102 in charge 0.", "No value is given where the far atoms' levels don't move as a lone hole would move them, so that its images can't be removed. That is so in PBEsol for O108 in charge +1."], "conventions": "A shift is positive where the binding energy is higher, and counts from a layer's mean line in the clean stack: Si 2p from that of the Si and O 1s from that of the amorphous SiO₂. A mean line is that of the layer's regular inner atoms, with their mean initial state and the mean screening of up to three of them. A shift's initial-state part is that of the core's Kohn–Sham level in the ground state, and its final-state part is the rest, which comes from how the hole is screened. Each binding energy is calculated as a difference from the same line in a gas, and put on an absolute scale by the measured Si 2p at 107.3 eV in SiH₄ (as given in Ozaki, arXiv:1607.05544, 2016) and O 1s at 539.9 eV in H₂O (as given in Huang, J. Chem. Theory Comput., 20, 7990, 2024). A shift uses no measured value. The valence edge of Si is its bulk's, at the layer's middle in the clean stack, in each functional's own bands, and a crystal's includes spin–orbit coupling. Its distance from this cell's last filled level is our DFT code's, with r²SCAN's for PBEsol. A measurement from the Fermi level is higher by that level's height over the edge. An IAO charge is an atom's charge in our DFT code's intrinsic atomic orbitals, in HSE06, without the hole. Atoms keep their numbers in the clean stack. A depth counts from the plane that divides two layers, which an interface's own atoms can lie on either side of. Both interfaces are stretched Si(001) under SiO₂. Added atoms follow the last. A change is an atom's binding energy with the defect, less its own in the clean stack. Places in Å count from the defect's centre, with z across the layers. A size check is what a cell of twice the area, relaxed again, would add to a line's initial-state part, going by the potential at that atom in our DFT code's HSE06. The values don't include it.", "mean_lines_of_the_clean_stack": [{"line": "Si 2p", "layer": "Si", "inner_atoms": 72, "of_which_a_hole_counts_in_the_mean": 1, "shift_eV": "the zero", "Si 2p binding energy from the valence edge of Si, eV": {"HSE06": 99.3, "r²SCAN": 99.43, "PBEsol": 99.75}, "standard_deviation_of_their_initial_state_shifts_in_PBEsol_eV": 0.08, "slope_of_the_layer's_initial_state_shifts_along_z_in_PBEsol_eV_per_nm": -0.02, "part of the line that is screening by the other layers, in the continuum model, eV": 0.02}, {"line": "Si 2p", "layer": "amorphous SiO₂", "inner_atoms": 16, "of_which_a_hole_counts_in_the_mean": 3, "shift_eV": {"HSE06": 4.2, "r²SCAN": 4.31, "PBEsol": 3.92}, "Si 2p binding energy from the valence edge of Si, eV": {"HSE06": 103.5, "r²SCAN": 103.74, "PBEsol": 103.68}, "standard_deviation_of_their_initial_state_shifts_in_PBEsol_eV": 0.25, "slope_of_the_layer's_initial_state_shifts_along_z_in_PBEsol_eV_per_nm": 0.74, "part of the line that is screening by the other layers, in the continuum model, eV": -0.21}, {"line": "O 1s", "layer": "amorphous SiO₂", "inner_atoms": 26, "of_which_a_hole_counts_in_the_mean": 3, "shift_eV": "the zero", "O 1s binding energy from the valence edge of Si, eV": {"HSE06": 532.43, "r²SCAN": 532.73, "PBEsol": 532.91}, "standard_deviation_of_their_initial_state_shifts_in_PBEsol_eV": 0.16, "slope_of_the_layer's_initial_state_shifts_along_z_in_PBEsol_eV_per_nm": 0.74, "part of the line that is screening by the other layers, in the continuum model, eV": -0.24}], "the_same_atoms_in_the_clean_stack": [{"atom": "Si102", "place": "1.0 Å into the Si from interface 1", "bonds_angstrom": {"H109": 1.477, "Si97": 2.348, "Si91": 2.348, "Si94": 2.359}, "iao_charge": 0.0, "Si 2p shift, eV": {"HSE06": -0.02, "r²SCAN": 0.0, "PBEsol": -0.04}, "parts_of_PBEsol's_shift_eV": {"initial_state": -0.4, "final_state": 0.36}}, {"atom": "O108", "place": "0.5 Å into the Si from interface 1", "bonds_angstrom": {"Si97": 1.628, "Si90": 1.683}, "bond_angles_degrees": [120], "iao_charge": -0.89, "O 1s shift, eV": {"HSE06": -1.57, "r²SCAN": -1.56, "PBEsol": -1.54}, "parts_of_PBEsol's_shift_eV": {"initial_state": -0.13, "final_state": -1.41}}], "with_the_defect": [{"charge": "+1", "net_spin_moment_mu_B": 0, "Fermi levels at which our DFT code's HSE06 has it lowest of the charges that stayed at the defect, in eV over the valence edge of Si where that layer comes nearest, in a gap of 0.88 eV": [0.0, 0.04], "place": "1.4 Å into the Si from interface 1", "atoms_with_a_hole": [{"atom": "Si102", "which": "0.0 Å from the defect's centre", "place": "1.4 Å into the Si from interface 1", "bonds_angstrom": {"Si91": 2.284, "Si94": 2.302, "Si97": 2.382}, "bond_angles_degrees": [114, 116, 123], "iao_charge": 0.14, "size_check_eV": 0.02}, {"atom": "O108", "which": "3.3 Å from the defect's centre", "place": "0.5 Å into the Si from interface 1", "bonds_angstrom": {"Si97": 1.616, "Si90": 1.69}, "bond_angles_degrees": [120], "iao_charge": -0.88, "O 1s shift, eV": {"HSE06": -1.01, "r²SCAN": -1.17}, "change_eV": {"HSE06": 0.55, "r²SCAN": 0.39}, "size_check_eV": 0.0}], "near_atoms_angstrom": {"Si102": [0.0, 0.0, 0.0], "Si91": [0.91, 1.96, -0.75], "Si94": [-1.93, -0.92, -0.86], "Si97": [1.52, -1.59, 0.91], "Si81": [2.24, 0.46, -2.06], "O197": [0.88, -2.19, 2.24], "Si86": [-0.58, -2.31, -2.25], "O108": [3.01, -0.97, 0.92], "O107": [1.74, -2.81, -0.12], "Si73": [0.85, -0.88, -3.46], "O152": [-2.61, 0.85, 2.45], "Si90": [3.77, -0.59, -0.54], "O191": [-0.66, 2.88, 2.56], "Si88": [-0.59, 3.31, -2.02], "Si101": [-2.97, -2.49, 0.58], "Si85": [-3.33, 0.62, -2.0], "Si89": [0.68, -3.78, -0.91]}, "PBEsol's initial-state changes of the near atoms' lines, with no hole, eV": {"Si102 2p": 1.44, "Si91 2p": 0.68, "Si94 2p": 0.58, "Si97 2p": 0.62, "Si81 2p": 0.64, "O197 1s": 0.46, "Si86 2p": 0.53, "O108 1s": 0.5, "O107 1s": 0.48, "Si73 2p": 0.36, "O152 1s": 0.39, "Si90 2p": 0.4, "O191 1s": 0.35, "Si88 2p": 0.31, "Si101 2p": 0.43, "Si85 2p": 0.29, "Si89 2p": 0.35}}, {"charge": "0", "net_spin_moment_mu_B": 1, "hirshfeld_spins_in_dft's_HSE06": {"Si102": 0.57}, "Fermi levels at which our DFT code's HSE06 has it lowest of the charges that stayed at the defect, in eV over the valence edge of Si where that layer comes nearest, in a gap of 0.88 eV": [0.04, 0.88], "place": "1.1 Å into the Si from interface 1", "atoms_with_a_hole": [{"atom": "Si102", "which": "0.0 Å from the defect's centre", "place": "1.1 Å into the Si from interface 1", "bonds_angstrom": {"Si91": 2.332, "Si94": 2.337, "Si97": 2.349}, "bond_angles_degrees": [109, 110, 114], "iao_charge": -0.12, "size_check_eV": 0.0}, {"atom": "O108", "which": "3.3 Å from the defect's centre", "place": "0.5 Å into the Si from interface 1", "bonds_angstrom": {"Si97": 1.628, "Si90": 1.684}, "bond_angles_degrees": [121], "iao_charge": -0.89, "O 1s shift, eV": {"HSE06": -1.57, "r²SCAN": -1.57, "PBEsol": -1.56}, "parts_of_PBEsol's_shift_eV": {"initial_state": -0.12, "final_state": -1.44}, "change_eV": {"HSE06": -0.01, "r²SCAN": -0.02, "PBEsol": -0.02}, "parts_of_PBEsol's_change_eV": {"initial_state": 0.0, "final_state": -0.02}, "size_check_eV": -0.01}], "near_atoms_angstrom": {"Si102": [0.0, 0.0, 0.0], "Si91": [1.03, 1.77, -1.12], "Si94": [-1.73, -1.0, -1.2], "Si97": [1.6, -1.64, 0.54], "O197": [1.11, -2.42, 1.87], "O108": [3.11, -1.04, 0.52], "O152": [-2.53, 0.77, 2.11], "O107": [1.82, -2.81, -0.56], "Si81": [2.39, 0.4, -2.47], "Si86": [-0.49, -2.39, -2.64], "O191": [-0.55, 2.81, 2.2], "Si101": [-2.85, -2.56, 0.18], "Si99": [2.64, 2.93, 0.19], "Si125": [-2.12, 2.34, 2.37], "Si85": [-3.17, 0.5, -2.35], "Si88": [-0.43, 3.19, -2.36], "O171": [-3.38, -1.68, 1.45]}, "PBEsol's initial-state changes of the near atoms' lines, with no hole, eV": {"Si102 2p": 0.22, "Si91 2p": 0.06, "Si94 2p": 0.02, "Si97 2p": 0.06, "O197 1s": -0.03, "O108 1s": 0.0, "O152 1s": 0.05, "O107 1s": 0.0, "Si81 2p": 0.05, "Si86 2p": 0.03, "O191 1s": 0.02, "Si101 2p": 0.0, "Si99 2p": 0.01, "Si125 2p": 0.01, "Si85 2p": -0.02, "Si88 2p": -0.01, "O171 1s": -0.01}}], "agreement_of_the_functionals_on_the_changes": {"margin": 0.1, "all methods": {"on_each_atom's_sign": {"agree": 1, "disagree": 0, "too_close_to_tell": 1}, "on_each_pair's_order": {"agree": 1, "disagree": 0}}, "r²SCAN against HSE06": {"on_each_atom's_sign": {"agree": 1, "disagree": 0, "too_close_to_tell": 1}, "on_each_pair's_order": {"agree": 1, "disagree": 0}, "mean_difference": -0.085, "mean_absolute_difference_as_percent_of_the_mean_size": 30.4, "mean_absolute_difference_in_changes_between_atoms_as_percent_of_their_mean_size": 26.8}}, "median minutes for one hole on 32 CPUs, with each functional starting from the last one's orbitals": {"PBEsol": 3.2, "r²SCAN": 4.3, "HSE06": 13.3}, "run_times": ["single points of the ground state in VASP, in PBEsol, then r²SCAN, then HSE06, 3 runs (207 to 208 atoms): 1,031 to 1,773 s each on 32 vCPUs (AMD EPYC, Intel Xeon).", "single points with a core hole in VASP, in PBEsol, then r²SCAN, then HSE06, 11 runs (207 to 208 atoms): 694 to 2,413 s each on 32 vCPUs (AMD EPYC, Intel Xeon).", "single points with a core hole in VASP, in PBEsol, then r²SCAN, 2 runs (207 atoms): 399 to 612 s each on 32 vCPUs (AMD EPYC, Intel Xeon)."]}